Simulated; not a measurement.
{"formula": "Ir2MnGa", "space_group": "P4/mmm", "property": "electric field gradients and quadrupole couplings", "method": {"name": "r²SCAN", "program": "dft", "known_error": "These runs use the DFT code's usual PAW data, as the ground state did."}, "notes": ["The gradients are for atoms at rest. Vzz is the tensor's principal value of largest size. A coupling is the size of eQVzz/h, for the isotope's tabulated quadrupole moment Q (Stone, IAEA, INDC(NDS)-0833, 2021).", "Spin–orbit coupling is left out, which can move the gradients at and beside Ir. In our tests it moved some heavy elements' by next to nothing, and Bi's in Bi₂Se₃ by over half.", "The remaining notes are on the crystal's structure and ground state.", "A non-collinear magnetic order, of which none was calculated, may be lower.", "r²SCAN can give a metal moments that are too large, or that the real one lacks, and can choose the wrong order."], "caution": "Some of these results are doubtful; see the notes after them.", "values": {"sites": {"Ir": {"Vzz_1e21_V_per_m2": -6.25, "asymmetry": 0.48, "Vzz_axis": "at right angles to c", "isotope": "191Ir", "quadrupole_coupling_size_MHz": 123, "highest_NQR_line_MHz": 63.9}, "Mn": {"Vzz_1e21_V_per_m2": -1.63, "asymmetry": 0.89, "isotope": "55Mn", "quadrupole_coupling_size_MHz": 13.0, "highest_NQR_line_MHz": 3.51}, "Ga": {"Vzz_1e21_V_per_m2": 2.25, "asymmetry": 0.61, "isotope": "69Ga", "quadrupole_coupling_size_MHz": 9.29, "highest_NQR_line_MHz": 4.93}}}, "structure": {"cell": {"a": 4.262, "c": 3.055}, "sites": [["Ir", "2e", 0, 0.5, 0.5], ["Mn", "1a", 0, 0, 0], ["Ga", "1c", 0.5, 0.5, 0]], "relaxed_in": "r²SCAN", "starting_structure": "a calculated one from the Open Quantum Materials Database"}, "ground_state": {"method": "r²SCAN", "program": "dft", "energy_above_hull_meV_per_atom": 22, "magnetic_order": "antiferromagnetic"}, "notes_on_the_results": {"notes": ["By Löwdin's projections in the DFT code, Ir's d orbitals hold 8.13 electrons, and dxy + dx²−y² − (dxz + dyz)/2 − dz² is +0.03, with z along the axis of Vzz. These counts move charge from anions to cations, so they compare only between sites with like neighbours, and to about 0.03 electron. A positive imbalance makes Vzz more positive, but uneven p orbitals, which aren't counted, often outweigh it.", "The gradient at Ir is less sure than the known error says.", "At Mn and Ga, a coarser mesh of k-points may change the gradient by up to a quarter, or by 0.04 × 10²¹ V/m² where it is small.", "The gradients are those of the magnetic state, whose order, uneven filling of the orbitals or slight distortion can give a site a gradient or an asymmetry that the structure's symmetry forbids. Where it makes a site's atoms differ, the largest is given. Vzz runs from −6.25 to −4.84 at Ir. An NQR line leaves out the hyperfine field of that order, which would split it.", "Where the asymmetry is near 1, Vzz's sign and axis say little.", "The remaining notes are on the crystal's structure and ground state.", "The crystal lies 22 meV per atom above another structure of this formula, one from the Materials Project in space group Fm-3m.", "In its magnetic order, a distortion shifts atoms by up to 0.02 Å, which is averaged out in the structure that is given."]}, "run_times": {"this_property": ["r²SCAN single point with electric field gradients (16 atoms, 864 k-points, spin-polarised): 2.0 min on 16 vCPUs (Intel Xeon).", "r²SCAN single point with electric field gradients on a coarser k-mesh as a check (16 atoms, 384 k-points, spin-polarised): 77 s on 16 vCPUs (Intel Xeon).", "r²SCAN single point (16 atoms, 1,024 k-points, spin-polarised): 4.7 min on 16 vCPUs (Intel Xeon).", "Together these used 2.1 vCPU-hours."]}}